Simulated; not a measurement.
{"formula": "MgIn2O4", "space_group": "Fd-3m", "property": "dielectric response", "method": {"name": "r²SCAN perturbation theory, at 0 K", "program": "dft", "known_error": "In our tests against measurements, in r²SCAN, electronic permittivities of main-group and closed-shell compounds were typically 4% too high (65 crystals), and static ones under 20 were 4% off (85, mostly measured at room temperature)."}, "notes": ["The indices and the reflectance, at normal incidence, hold well below the gap and above the vibrations, and the polarisability is by Clausius and Mossotti's relation.", "Tensors have x along a and y in the plane of a and b, and a Born tensor is that of the atom at its site's listed position, with a row for each direction of the field.", "The listed frequencies are harmonic, at Γ and transverse, with each degenerate set given once. Stability away from Γ wasn't calculated.", "The remaining notes are on the crystal's structure and ground state.", "The gap in r²SCAN is typically 20 to 30% too narrow, by our tests."], "caution": "The crystal's structure or ground state is in some doubt; see the notes after the results.", "values": {"static_permittivity": 8.91, "electronic_permittivity": 3.67, "ionic_permittivity": 5.24, "refractive_index": 1.92, "principal_refractive_indices": [1.915, 1.915, 1.915], "birefringence": 0.0, "reflectance_below_the_gap": 0.099, "electronic_polarisability_Å3_per_formula_unit": 10.1, "static_permittivity_tensor": [[8.91, 0, 0], [0, 8.91, 0], [0, 0, 8.91]], "electronic_permittivity_tensor": [[3.67, 0, 0], [0, 3.67, 0], [0, 0, 3.67]], "born_charges_e": [{"site": "Mg", "mean": 2.19}, {"site": "In", "mean": 2.99, "tensor": [[2.99, 0.4, 0.4], [0.4, 2.99, 0.4], [0.4, 0.4, 2.99]]}, {"site": "O", "mean": -2.04, "tensor": [[-2.04, -0.02, -0.02], [-0.02, -2.04, -0.02], [-0.02, -0.02, -2.04]]}], "infrared_active_frequencies_cm-1": [179, 327, 366, 491], "permittivity_that_each_adds": [0.0, 0.0, 4.57, 0.67], "other_optical_frequencies_cm-1": [86, 170, 280, 303, 321, 330, 396, 446, 481, 529, 566, 596], "highest_polar_longitudinal_frequency_cm-1": 615}, "structure": {"origin_choice": 2, "cell": {"a": 8.944}, "sites": [["Mg", "8a", 0.125, 0.125, 0.125], ["In", "16d", 0.5, 0.5, 0.5], ["O", "32e", 0.2561, 0.2561, 0.2561]], "relaxed_in": "r²SCAN", "starting_structure": "a calculated one from the Alexandria database"}, "ground_state": {"method": "r²SCAN", "program": "dft", "energy_above_hull_meV_per_atom": 39, "magnetic_order": "none"}, "notes_on_the_results": {"notes": ["Of the 5.24 that the ions add to the mean permittivity, 4.57 comes from the vibration at 366 cm⁻¹ (kinetic energy 77% O and 14% In) and 0.67 from that at 491 cm⁻¹ (86% O). The polar vibrations' mean frequency, weighted by what each adds and taken over inverse squares, is 377 cm⁻¹.", "The lowest optical vibration's kinetic energy is 93% In, and the highest one's 100% O.", "The structure's symmetry forbids piezoelectricity.", "The remaining notes are on the crystal's structure and ground state.", "Another structure of this formula, one from the Materials Project in space group Imma, lies 6 meV per atom below the crystal."]}, "run_times": {"this_property": ["r²SCAN DFPT Γ-point phonons, permittivity and Born charges with their ground state (14 atoms, 5×5×5 k-mesh, further k-points of its own for the field's response): 24 s on 16 vCPUs (AMD EPYC)."]}}